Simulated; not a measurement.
{"formula": "FePO4", "space_group": "P6_422", "property": "lattice thermal conductivity", "of": {"temperature_K": 300}, "method": {"name": "harmonic phonons by finite displacements in r²SCAN+U", "program": "Our DFT code for the forces and phonopy 4.13 for the interpolation, with our own scripts for the force constants and sums", "known_error": "In our tests of r²SCAN, 11 of 136 crystals with a measured structure had an imaginary mode, and in 7 crystals whose lowest mode was at 20i to 73i cm⁻¹, VASP's lay within 9 cm⁻¹ of it."}, "notes": ["The remaining notes are on the crystal's structure and ground state.", "A real form can lie above another if it is made at high pressure or temperature. DFT can also misrank two forms, as r²SCAN puts rutile above anatase, and hcp Co above bcc.", "In our tests on oxides, the gap in r²SCAN with a U missed measured ones by 0.5 eV on average, and was about as often too wide as too narrow.", "r²SCAN+U can choose the wrong magnetic order, or give one to a crystal that really has none."], "caution": "Some of these results are doubtful; see the notes after them.", "structure": {"cell": {"a": 5.327, "c": 11.759}, "sites": [["Fe", "3c", 0.5, 0, 0], ["P", "3d", 0.5, 0, 0.5], ["O", "12k", 0.1867, 0.4225, 0.7589]], "relaxed_in": "r²SCAN+U (U = 2.5 eV on Fe)", "starting_structure": "a calculated one from the Materials Project"}, "values": {"conductivity_W_per_m_K": null}, "ground_state": {"method": "r²SCAN+U", "program": "our DFT code", "energy_above_hull_meV_per_atom": 39, "magnetic_order": "antiferromagnetic"}, "notes_on_the_results": {"notes": ["No conductivity was calculated, since the Boltzmann equation needs every phonon to be real.", "There are imaginary modes at 4 of the 4 wavevectors that were calculated. The lowest calculated mode is 76i cm⁻¹ at Γ. It has 88% of its kinetic energy on O. O moves furthest. So the crystal would distort at 0 K, unless zero-point motion prevents it. Heat can make such a structure stable, which harmonic phonons can't show.", "The remaining notes are on the crystal's structure and ground state.", "The crystal lies 39 meV per atom above another structure of this formula, one from the Materials Project in space group P-1.", "Another structure of this formula, a measured one (COD 1518115) in space group P3_121, lies 23 meV per atom below the crystal."]}, "run_times": {"this_property": ["Our DFT code, r²SCAN+U single point, 45 runs (spin-polarised): from 27 s (36 atoms, 72 k-points) to 2.2 min (72 atoms, 36 k-points) on 16 vCPUs, summing to 47 min.", "Our DFT code, PBEsol+U single point (36 atoms, 25 k-points, spin-polarised): 15 s on 4 vCPUs (AMD EPYC).", "Our DFT code, PBEsol+U single point (36 atoms, 98 k-points, spin-polarised): 22 s on 16 vCPUs (AMD EPYC).", "Our DFT code, PBEsol+U relaxation (36 atoms, 25 k-points, spin-polarised, 5 steps): 13 s on 16 vCPUs (AMD EPYC).", "Our DFT code, PBEsol+U single point with band energies, 2 runs (36 atoms, 98 k-points, spin-polarised): 21 s (bands at 6 k-points) and 34 s (bands at 24 k-points) on 16 vCPUs (AMD EPYC).", "Our DFT code, PBEsol+U DFPT permittivity and Born charges with their ground state (36 atoms, 50 k-points, further k-points of its own for the field's response, spin-polarised): 56 s on 16 vCPUs (AMD EPYC).", "phonopy, phonon spectrum and thermal properties from given force constants (18 atoms): 5 s on 4 vCPUs (Intel Xeon).", "phonopy, phonon density of states from given force constants (18 atoms): 2 s on 4 vCPUs (Intel Xeon).", "Together these used 13 vCPU-hours."]}}